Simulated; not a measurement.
{"series": "Added O atoms in amorphous Ga–Zn oxide (Ga:Zn = 5:1)", "what_changes": "the site", "about": "These values are gathered from the members' own records, and the series may have further members that aren't given here. A pair of members is compared in the methods that have both. The methods disagree on it if two put it in opposite orders, each by more than any stated margin, and it's otherwise too close to tell if one is within that margin. Signs are counted likewise. A percentage is null where the mean size is within the margin. Agreement between methods doesn't show that they're right.", "quantities": [{"quantity": "the barrier of the lowest hop found at charge −2 (the spare oxide ion moves on), in eV"}, {"quantity": "the barrier of the lowest hop found at charge 0 (the O–O bond passes to another pair of O), in eV"}, {"quantity": "the level (0/−2) from the conduction edge, in eV", "methods_and_checks": ["Plane-wave PAW DFT in our DFT code, in periodic amorphous cells of about 72 metal atoms that a learned potential quenched and r²SCAN relaxed. r²SCAN found the structures, and the hybrids are single points there. DD-PBE0 has 1/ε∞ of exact exchange, and HISS is a double range-separated hybrid. Each site is an O that was chosen at random, apart from its cell's others. \"HSE06, relaxed\" is no single point, but has each structure converged again in HSE06. At each charge DFT relaxed starting structures about the site. Where a first round of those gave a form of the wanted sort, with an even number of electrons, a learned potential proposed more. The lowest form of that sort was taken, which needn't be the lowest in the cell. Where hops were searched, it then settled, step by step, into any lower minimum that it reaches with its charge kept, either over less than 0.2 eV or, if that minimum is no hop away, by a way no higher than its lowest hop. The film wasn't annealed about it. At −2 the added O is an oxide ion like the rest, and is taken to be the one that is left over when all O are matched to the perfect film's sites by the least movement. At 0 two O are bonded, as a peroxide. The first starts lay within about 3.5 Å of the chosen O, and were followed wherever they relaxed to. The charge −1, which has one hole within 4.2 Å of the added O, was searched from their forms. A single hole counts as trapped if two atoms have at least 0.45 of its spin in r²SCAN, by Hirshfeld's moments. r²SCAN tends to spread a hole, and to distort the film too little about it. It may find none where a hybrid would, and the hybrids' single points may bind one too weakly. That, or a missed form, would make the correlation energy U too low. So a hole was also relaxed in HSE06 directly, with the metals pushed back from one O near the defect, and the spin set there. It began from r²SCAN's lowest minimum, or from the form with no hole, and r²SCAN's starts may include its result. In \"HSE06, relaxed\", levels and comparisons between sites take the lower of the two forms, unless that hole went over 4.2 Å away. Where it's over 0.1 eV the lower, those comparisons leave out the other methods' values that involve this charge, as a film's means always do. They leave out those values in every method where HSE06's hole didn't stay at the defect, and r²SCAN's lies over 0.2 eV above one that spread or went elsewhere. A formation energy has the Fermi level at the same method's conduction edge, counts O from ½O₂ at rest, and has Kumagai and Oba's correction for a charge's images. A level (q/q′) is the Fermi level at which those charges' lowest forms tie. Unless they say otherwise, levels are counted from the same method's conduction edge in the perfect cell, with its atoms at rest, so a positive one is in the band. The valence edge is that cell's highest filled level, and a level under it means that the holes would rather be in the band. Two charges' forms may lie at different places, and what is calculated from both then includes the energy of that move. A site that has no such form, as one that traps nothing, has no value. At 30 sites of ten such defects in three compositions, r²SCAN's search was repeated with up to twice the starts and other random shakes. Of their 55 forms, 51 kept their energy within 0.05 eV. The other four differed by 0.3 to 0.5 eV (20 to 35% of r²SCAN's mean gap), two each way, so a search can miss a lower form. In cells four times as large, relaxed again in r²SCAN at the lower cutoff and with no new search, 55 formation energies moved by 0.13 eV, and 39 levels by 0.12 (root mean squares; both about 9% of that gap). Those of charged added O, of two holes and of two trapped electrons moved by up to 0.5. At the same structures, 16 r²SCAN levels differed in VASP by 0.04 eV, and 47 formation energies by 0.08 (root mean squares; 3 and 6% of that gap). From each method's conduction edge, 27 two-electron levels of added O, and of N, F or Cl in an O's place, lay on average 0.60 eV higher in r²SCAN than in the RPA with G₀W₀'s edge, and 0.42 higher in HSE06 (20 and 14% of G₀W₀'s gap). DD-PBE0's and HISS's differed from the RPA's by 2 and 4% of it (root mean squares). No energy or level of this defect in an amorphous film was compared with a measurement, so those and their trends with composition are unchecked. We found no sound measured energy of a peroxide of In, Ga or Zn. In crystals, the enthalpies of making Li₂O₂, SrO₂ and BaO₂ from their metals' oxides and O₂ were compared with measured ones, at 298 K and with r²SCAN's harmonic modes. HSE06's were too high by 0.29 eV for each added O (a root mean square; 49% of their size), which misses our bar of 0.2 eV, DD-PBE0's by 49%, HISS's by 41% and r²SCAN's by 27%. HSE06's changes between metals were off by 17% of the measured changes, within our bar of 50%. HSE06's gap of amorphous InGaZnO₄ is 21% under measured ones, and DD-PBE0's and HISS's are 8 to 9% over."], "members": [{"member": "cell 1, site 136", "note": "Its charges' forms lie 4.6 Å apart.", "r²SCAN": -1.29}, {"member": "cell 1, site 151", "note": "Its charges' forms lie 2.5 Å apart.", "r²SCAN": -1.42}, {"member": "cell 2, site 108", "note": "Its charges' forms lie 5.2 Å apart. A form of it settled lower while its hops were searched.", "r²SCAN": -1.55}, {"member": "cell 2, site 161", "note": "Its charges' forms lie 5.4 Å apart.", "r²SCAN": -1.49}, {"member": "cell 3, site 145", "note": "Its charges' forms lie 4.4 Å apart.", "r²SCAN": -1.42}, {"member": "cell 3, site 162", "r²SCAN": -1.4}, {"member": "cell 4, site 130", "note": "Its charges' forms lie 4.3 Å apart. A form of it settled lower while its hops were searched.", "r²SCAN": -1.44}, {"member": "cell 4, site 169", "note": "Its charges' forms lie 6.3 Å apart. A form of it settled lower while its hops were searched.", "r²SCAN": -1.64}, {"member": "cell 5, site 133", "note": "Its charges' forms lie 6.2 Å apart.", "r²SCAN": -1.37}, {"member": "cell 5, site 72", "note": "Its charges' forms lie 6.6 Å apart. A form of it settled lower while its hops were searched.", "r²SCAN": -1.64}, {"member": "cell 6, site 113", "note": "Its defect led to a lower form of the cell. Its charges' forms lie 4.8 Å apart.", "r²SCAN": -1.82}, {"member": "cell 6, site 141", "note": "Its charges' forms lie 3.5 Å apart.", "r²SCAN": -1.06}, {"member": "cell 7, site 167", "note": "Its charges' forms lie 6.9 Å apart.", "r²SCAN": -1.55}, {"member": "cell 7, site 93", "note": "Its charges' forms lie 5.3 Å apart.", "r²SCAN": -1.39}, {"member": "cell 8, site 132", "note": "Its charges' forms lie 4.8 Å apart. A form of it settled lower while its hops were searched.", "r²SCAN": -1.66}, {"member": "cell 8, site 161", "note": "Its charges' forms lie 4.9 Å apart.", "r²SCAN": -1.74}], "agreement": {"margin": 0.05, "all methods": {"on_each_member's_sign": {"agree": 16, "disagree": 0}, "on_each_pair's_order": {"agree": 85, "disagree": 7, "too_close_to_tell": 28}}}}, {"quantity": "the level (0/−1) from the conduction edge, in eV", "methods_and_checks": ["Plane-wave PAW DFT in our DFT code, in periodic amorphous cells of about 72 metal atoms that a learned potential quenched and r²SCAN relaxed. r²SCAN found the structures, and the hybrids are single points there. DD-PBE0 has 1/ε∞ of exact exchange, and HISS is a double range-separated hybrid. Each site is an O that was chosen at random, apart from its cell's others. \"HSE06, relaxed\" is no single point, but has each structure converged again in HSE06. At each charge DFT relaxed starting structures about the site. Where a first round of those gave a form of the wanted sort, with an even number of electrons, a learned potential proposed more. The lowest form of that sort was taken, which needn't be the lowest in the cell. Where hops were searched, it then settled, step by step, into any lower minimum that it reaches with its charge kept, either over less than 0.2 eV or, if that minimum is no hop away, by a way no higher than its lowest hop. The film wasn't annealed about it. At −2 the added O is an oxide ion like the rest, and is taken to be the one that is left over when all O are matched to the perfect film's sites by the least movement. At 0 two O are bonded, as a peroxide. The first starts lay within about 3.5 Å of the chosen O, and were followed wherever they relaxed to. The charge −1, which has one hole within 4.2 Å of the added O, was searched from their forms. A single hole counts as trapped if two atoms have at least 0.45 of its spin in r²SCAN, by Hirshfeld's moments. r²SCAN tends to spread a hole, and to distort the film too little about it. It may find none where a hybrid would, and the hybrids' single points may bind one too weakly. That, or a missed form, would make the correlation energy U too low. So a hole was also relaxed in HSE06 directly, with the metals pushed back from one O near the defect, and the spin set there. It began from r²SCAN's lowest minimum, or from the form with no hole, and r²SCAN's starts may include its result. In \"HSE06, relaxed\", levels and comparisons between sites take the lower of the two forms, unless that hole went over 4.2 Å away. Where it's over 0.1 eV the lower, those comparisons leave out the other methods' values that involve this charge, as a film's means always do. They leave out those values in every method where HSE06's hole didn't stay at the defect, and r²SCAN's lies over 0.2 eV above one that spread or went elsewhere. A formation energy has the Fermi level at the same method's conduction edge, counts O from ½O₂ at rest, and has Kumagai and Oba's correction for a charge's images. A level (q/q′) is the Fermi level at which those charges' lowest forms tie. Unless they say otherwise, levels are counted from the same method's conduction edge in the perfect cell, with its atoms at rest, so a positive one is in the band. The valence edge is that cell's highest filled level, and a level under it means that the holes would rather be in the band. Two charges' forms may lie at different places, and what is calculated from both then includes the energy of that move. A site that has no such form, as one that traps nothing, has no value. At 30 sites of ten such defects in three compositions, r²SCAN's search was repeated with up to twice the starts and other random shakes. Of their 55 forms, 51 kept their energy within 0.05 eV. The other four differed by 0.3 to 0.5 eV (20 to 35% of r²SCAN's mean gap), two each way, so a search can miss a lower form. In cells four times as large, relaxed again in r²SCAN at the lower cutoff and with no new search, 55 formation energies moved by 0.13 eV, and 39 levels by 0.12 (root mean squares; both about 9% of that gap). Those of charged added O, of two holes and of two trapped electrons moved by up to 0.5. At the same structures, 16 r²SCAN levels differed in VASP by 0.04 eV, and 47 formation energies by 0.08 (root mean squares; 3 and 6% of that gap). From each method's conduction edge, 27 two-electron levels of added O, and of N, F or Cl in an O's place, lay on average 0.60 eV higher in r²SCAN than in the RPA with G₀W₀'s edge, and 0.42 higher in HSE06 (20 and 14% of G₀W₀'s gap). DD-PBE0's and HISS's differed from the RPA's by 2 and 4% of it (root mean squares). No energy or level of this defect in an amorphous film was compared with a measurement, so those and their trends with composition are unchecked. We found no sound measured energy of a peroxide of In, Ga or Zn. In crystals, the enthalpies of making Li₂O₂, SrO₂ and BaO₂ from their metals' oxides and O₂ were compared with measured ones, at 298 K and with r²SCAN's harmonic modes. HSE06's were too high by 0.29 eV for each added O (a root mean square; 49% of their size), which misses our bar of 0.2 eV, DD-PBE0's by 49%, HISS's by 41% and r²SCAN's by 27%. HSE06's changes between metals were off by 17% of the measured changes, within our bar of 50%. HSE06's gap of amorphous InGaZnO₄ is 21% under measured ones, and DD-PBE0's and HISS's are 8 to 9% over."], "members": [{"member": "cell 1, site 136", "note": "Its charges' forms lie 4.5 Å apart."}, {"member": "cell 1, site 151", "note": "Its charges' forms lie 2.7 Å apart.", "r²SCAN": -1.23}, {"member": "cell 2, site 108", "note": "Its charges' forms lie 5.2 Å apart.", "r²SCAN": -1.43}, {"member": "cell 2, site 161", "note": "Its charges' forms lie 5.3 Å apart.", "r²SCAN": -1.37}, {"member": "cell 3, site 145", "note": "Its charges' forms lie 4.5 Å apart.", "r²SCAN": -1.32}, {"member": "cell 3, site 162", "r²SCAN": -1.05}, {"member": "cell 4, site 130", "note": "Its charges' forms lie 4.3 Å apart.", "r²SCAN": -1.09}, {"member": "cell 4, site 169", "note": "Its charges' forms lie 3.9 Å apart.", "r²SCAN": -1.31}, {"member": "cell 5, site 133", "note": "Its charges' forms lie 5.0 Å apart.", "r²SCAN": -1.15}, {"member": "cell 5, site 72", "note": "Its charges' forms lie 7.3 Å apart.", "r²SCAN": -1.69}, {"member": "cell 6, site 113", "note": "Its defect led to a lower form of the cell. Its charges' forms lie 4.8 Å apart.", "r²SCAN": -1.73}, {"member": "cell 6, site 141", "note": "Its charges' forms lie 3.5 Å apart.", "r²SCAN": -0.71}, {"member": "cell 7, site 167", "note": "Its charges' forms lie 7.0 Å apart.", "r²SCAN": -1.65}, {"member": "cell 7, site 93", "note": "Its charges' forms lie 5.3 Å apart.", "r²SCAN": -1.34}, {"member": "cell 8, site 132", "note": "Its charges' forms lie 4.9 Å apart.", "r²SCAN": -1.45}, {"member": "cell 8, site 161", "note": "Its charges' forms lie 5.0 Å apart.", "r²SCAN": -1.61}]}, {"quantity": "the level (−1/−2) from the conduction edge, in eV", "methods_and_checks": ["Plane-wave PAW DFT in our DFT code, in periodic amorphous cells of about 72 metal atoms that a learned potential quenched and r²SCAN relaxed. r²SCAN found the structures, and the hybrids are single points there. DD-PBE0 has 1/ε∞ of exact exchange, and HISS is a double range-separated hybrid. Each site is an O that was chosen at random, apart from its cell's others. \"HSE06, relaxed\" is no single point, but has each structure converged again in HSE06. At each charge DFT relaxed starting structures about the site. Where a first round of those gave a form of the wanted sort, with an even number of electrons, a learned potential proposed more. The lowest form of that sort was taken, which needn't be the lowest in the cell. Where hops were searched, it then settled, step by step, into any lower minimum that it reaches with its charge kept, either over less than 0.2 eV or, if that minimum is no hop away, by a way no higher than its lowest hop. The film wasn't annealed about it. At −2 the added O is an oxide ion like the rest, and is taken to be the one that is left over when all O are matched to the perfect film's sites by the least movement. At 0 two O are bonded, as a peroxide. The first starts lay within about 3.5 Å of the chosen O, and were followed wherever they relaxed to. The charge −1, which has one hole within 4.2 Å of the added O, was searched from their forms. A single hole counts as trapped if two atoms have at least 0.45 of its spin in r²SCAN, by Hirshfeld's moments. r²SCAN tends to spread a hole, and to distort the film too little about it. It may find none where a hybrid would, and the hybrids' single points may bind one too weakly. That, or a missed form, would make the correlation energy U too low. So a hole was also relaxed in HSE06 directly, with the metals pushed back from one O near the defect, and the spin set there. It began from r²SCAN's lowest minimum, or from the form with no hole, and r²SCAN's starts may include its result. In \"HSE06, relaxed\", levels and comparisons between sites take the lower of the two forms, unless that hole went over 4.2 Å away. Where it's over 0.1 eV the lower, those comparisons leave out the other methods' values that involve this charge, as a film's means always do. They leave out those values in every method where HSE06's hole didn't stay at the defect, and r²SCAN's lies over 0.2 eV above one that spread or went elsewhere. A formation energy has the Fermi level at the same method's conduction edge, counts O from ½O₂ at rest, and has Kumagai and Oba's correction for a charge's images. A level (q/q′) is the Fermi level at which those charges' lowest forms tie. Unless they say otherwise, levels are counted from the same method's conduction edge in the perfect cell, with its atoms at rest, so a positive one is in the band. The valence edge is that cell's highest filled level, and a level under it means that the holes would rather be in the band. Two charges' forms may lie at different places, and what is calculated from both then includes the energy of that move. A site that has no such form, as one that traps nothing, has no value. At 30 sites of ten such defects in three compositions, r²SCAN's search was repeated with up to twice the starts and other random shakes. Of their 55 forms, 51 kept their energy within 0.05 eV. The other four differed by 0.3 to 0.5 eV (20 to 35% of r²SCAN's mean gap), two each way, so a search can miss a lower form. In cells four times as large, relaxed again in r²SCAN at the lower cutoff and with no new search, 55 formation energies moved by 0.13 eV, and 39 levels by 0.12 (root mean squares; both about 9% of that gap). Those of charged added O, of two holes and of two trapped electrons moved by up to 0.5. At the same structures, 16 r²SCAN levels differed in VASP by 0.04 eV, and 47 formation energies by 0.08 (root mean squares; 3 and 6% of that gap). From each method's conduction edge, 27 two-electron levels of added O, and of N, F or Cl in an O's place, lay on average 0.60 eV higher in r²SCAN than in the RPA with G₀W₀'s edge, and 0.42 higher in HSE06 (20 and 14% of G₀W₀'s gap). DD-PBE0's and HISS's differed from the RPA's by 2 and 4% of it (root mean squares). No energy or level of this defect in an amorphous film was compared with a measurement, so those and their trends with composition are unchecked. We found no sound measured energy of a peroxide of In, Ga or Zn. In crystals, the enthalpies of making Li₂O₂, SrO₂ and BaO₂ from their metals' oxides and O₂ were compared with measured ones, at 298 K and with r²SCAN's harmonic modes. HSE06's were too high by 0.29 eV for each added O (a root mean square; 49% of their size), which misses our bar of 0.2 eV, DD-PBE0's by 49%, HISS's by 41% and r²SCAN's by 27%. HSE06's changes between metals were off by 17% of the measured changes, within our bar of 50%. HSE06's gap of amorphous InGaZnO₄ is 21% under measured ones, and DD-PBE0's and HISS's are 8 to 9% over."], "members": [{"member": "cell 1, site 136"}, {"member": "cell 1, site 151", "r²SCAN": -1.62}, {"member": "cell 2, site 108", "note": "A form of it settled lower while its hops were searched.", "r²SCAN": -1.66}, {"member": "cell 2, site 161", "r²SCAN": -1.61}, {"member": "cell 3, site 145", "r²SCAN": -1.52}, {"member": "cell 3, site 162", "r²SCAN": -1.76}, {"member": "cell 4, site 130", "note": "A form of it settled lower while its hops were searched.", "r²SCAN": -1.78}, {"member": "cell 4, site 169", "note": "Its charges' forms lie 6.0 Å apart. A form of it settled lower while its hops were searched.", "r²SCAN": -1.97}, {"member": "cell 5, site 133", "note": "Its charges' forms lie 2.8 Å apart.", "r²SCAN": -1.6}, {"member": "cell 5, site 72", "note": "Its charges' forms lie 2.8 Å apart. A form of it settled lower while its hops were searched.", "r²SCAN": -1.59}, {"member": "cell 6, site 113", "note": "Its defect led to a lower form of the cell.", "r²SCAN": -1.9}, {"member": "cell 6, site 141", "r²SCAN": -1.4}, {"member": "cell 7, site 167", "r²SCAN": -1.45}, {"member": "cell 7, site 93", "r²SCAN": -1.45}, {"member": "cell 8, site 132", "note": "A form of it settled lower while its hops were searched.", "r²SCAN": -1.87}, {"member": "cell 8, site 161", "r²SCAN": -1.87}], "agreement": {"margin": 0.05, "all methods": {"on_each_member's_sign": {"agree": 15, "disagree": 0}, "on_each_pair's_order": {"agree": 76, "disagree": 8, "too_close_to_tell": 21}}}}, {"quantity": "the level (0/−2) over the valence edge, in eV", "methods_and_checks": ["Plane-wave PAW DFT in our DFT code, in periodic amorphous cells of about 72 metal atoms that a learned potential quenched and r²SCAN relaxed. r²SCAN found the structures, and the hybrids are single points there. DD-PBE0 has 1/ε∞ of exact exchange, and HISS is a double range-separated hybrid. Each site is an O that was chosen at random, apart from its cell's others. \"HSE06, relaxed\" is no single point, but has each structure converged again in HSE06. At each charge DFT relaxed starting structures about the site. Where a first round of those gave a form of the wanted sort, with an even number of electrons, a learned potential proposed more. The lowest form of that sort was taken, which needn't be the lowest in the cell. Where hops were searched, it then settled, step by step, into any lower minimum that it reaches with its charge kept, either over less than 0.2 eV or, if that minimum is no hop away, by a way no higher than its lowest hop. The film wasn't annealed about it. At −2 the added O is an oxide ion like the rest, and is taken to be the one that is left over when all O are matched to the perfect film's sites by the least movement. At 0 two O are bonded, as a peroxide. The first starts lay within about 3.5 Å of the chosen O, and were followed wherever they relaxed to. The charge −1, which has one hole within 4.2 Å of the added O, was searched from their forms. A single hole counts as trapped if two atoms have at least 0.45 of its spin in r²SCAN, by Hirshfeld's moments. r²SCAN tends to spread a hole, and to distort the film too little about it. It may find none where a hybrid would, and the hybrids' single points may bind one too weakly. That, or a missed form, would make the correlation energy U too low. So a hole was also relaxed in HSE06 directly, with the metals pushed back from one O near the defect, and the spin set there. It began from r²SCAN's lowest minimum, or from the form with no hole, and r²SCAN's starts may include its result. In \"HSE06, relaxed\", levels and comparisons between sites take the lower of the two forms, unless that hole went over 4.2 Å away. Where it's over 0.1 eV the lower, those comparisons leave out the other methods' values that involve this charge, as a film's means always do. They leave out those values in every method where HSE06's hole didn't stay at the defect, and r²SCAN's lies over 0.2 eV above one that spread or went elsewhere. A formation energy has the Fermi level at the same method's conduction edge, counts O from ½O₂ at rest, and has Kumagai and Oba's correction for a charge's images. A level (q/q′) is the Fermi level at which those charges' lowest forms tie. Unless they say otherwise, levels are counted from the same method's conduction edge in the perfect cell, with its atoms at rest, so a positive one is in the band. The valence edge is that cell's highest filled level, and a level under it means that the holes would rather be in the band. Two charges' forms may lie at different places, and what is calculated from both then includes the energy of that move. A site that has no such form, as one that traps nothing, has no value. At 30 sites of ten such defects in three compositions, r²SCAN's search was repeated with up to twice the starts and other random shakes. Of their 55 forms, 51 kept their energy within 0.05 eV. The other four differed by 0.3 to 0.5 eV (20 to 35% of r²SCAN's mean gap), two each way, so a search can miss a lower form. In cells four times as large, relaxed again in r²SCAN at the lower cutoff and with no new search, 55 formation energies moved by 0.13 eV, and 39 levels by 0.12 (root mean squares; both about 9% of that gap). Those of charged added O, of two holes and of two trapped electrons moved by up to 0.5. At the same structures, 16 r²SCAN levels differed in VASP by 0.04 eV, and 47 formation energies by 0.08 (root mean squares; 3 and 6% of that gap). From each method's conduction edge, 27 two-electron levels of added O, and of N, F or Cl in an O's place, lay on average 0.60 eV higher in r²SCAN than in the RPA with G₀W₀'s edge, and 0.42 higher in HSE06 (20 and 14% of G₀W₀'s gap). DD-PBE0's and HISS's differed from the RPA's by 2 and 4% of it (root mean squares). No energy or level of this defect in an amorphous film was compared with a measurement, so those and their trends with composition are unchecked. We found no sound measured energy of a peroxide of In, Ga or Zn. In crystals, the enthalpies of making Li₂O₂, SrO₂ and BaO₂ from their metals' oxides and O₂ were compared with measured ones, at 298 K and with r²SCAN's harmonic modes. HSE06's were too high by 0.29 eV for each added O (a root mean square; 49% of their size), which misses our bar of 0.2 eV, DD-PBE0's by 49%, HISS's by 41% and r²SCAN's by 27%. HSE06's changes between metals were off by 17% of the measured changes, within our bar of 50%. HSE06's gap of amorphous InGaZnO₄ is 21% under measured ones, and DD-PBE0's and HISS's are 8 to 9% over."], "members": [{"member": "cell 1, site 136", "note": "Its charges' forms lie 4.6 Å apart.", "r²SCAN": 0.87}, {"member": "cell 1, site 151", "note": "Its charges' forms lie 2.5 Å apart.", "r²SCAN": 0.74}, {"member": "cell 2, site 108", "note": "Its charges' forms lie 5.2 Å apart. A form of it settled lower while its hops were searched.", "r²SCAN": 0.59}, {"member": "cell 2, site 161", "note": "Its charges' forms lie 5.4 Å apart.", "r²SCAN": 0.65}, {"member": "cell 3, site 145", "note": "Its charges' forms lie 4.4 Å apart.", "r²SCAN": 0.7}, {"member": "cell 3, site 162", "r²SCAN": 0.71}, {"member": "cell 4, site 130", "note": "Its charges' forms lie 4.3 Å apart. A form of it settled lower while its hops were searched.", "r²SCAN": 0.73}, {"member": "cell 4, site 169", "note": "Its charges' forms lie 6.3 Å apart. A form of it settled lower while its hops were searched.", "r²SCAN": 0.53}, {"member": "cell 5, site 133", "note": "Its charges' forms lie 6.2 Å apart.", "r²SCAN": 0.86}, {"member": "cell 5, site 72", "note": "Its charges' forms lie 6.6 Å apart. A form of it settled lower while its hops were searched.", "r²SCAN": 0.6}, {"member": "cell 6, site 113", "note": "Its defect led to a lower form of the cell. Its charges' forms lie 4.8 Å apart.", "r²SCAN": 0.3}, {"member": "cell 6, site 141", "note": "Its charges' forms lie 3.5 Å apart.", "r²SCAN": 1.1}, {"member": "cell 7, site 167", "note": "Its charges' forms lie 6.9 Å apart.", "r²SCAN": 0.71}, {"member": "cell 7, site 93", "note": "Its charges' forms lie 5.3 Å apart.", "r²SCAN": 0.86}, {"member": "cell 8, site 132", "note": "Its charges' forms lie 4.8 Å apart. A form of it settled lower while its hops were searched.", "r²SCAN": 0.73}, {"member": "cell 8, site 161", "note": "Its charges' forms lie 4.9 Å apart.", "r²SCAN": 0.65}], "agreement": {"margin": 0.05, "all methods": {"on_each_member's_sign": {"agree": 16, "disagree": 0}, "on_each_pair's_order": {"agree": 79, "disagree": 8, "too_close_to_tell": 33}}}}, {"quantity": "the level (0/−1) over the valence edge, in eV", "methods_and_checks": ["Plane-wave PAW DFT in our DFT code, in periodic amorphous cells of about 72 metal atoms that a learned potential quenched and r²SCAN relaxed. r²SCAN found the structures, and the hybrids are single points there. DD-PBE0 has 1/ε∞ of exact exchange, and HISS is a double range-separated hybrid. Each site is an O that was chosen at random, apart from its cell's others. \"HSE06, relaxed\" is no single point, but has each structure converged again in HSE06. At each charge DFT relaxed starting structures about the site. Where a first round of those gave a form of the wanted sort, with an even number of electrons, a learned potential proposed more. The lowest form of that sort was taken, which needn't be the lowest in the cell. Where hops were searched, it then settled, step by step, into any lower minimum that it reaches with its charge kept, either over less than 0.2 eV or, if that minimum is no hop away, by a way no higher than its lowest hop. The film wasn't annealed about it. At −2 the added O is an oxide ion like the rest, and is taken to be the one that is left over when all O are matched to the perfect film's sites by the least movement. At 0 two O are bonded, as a peroxide. The first starts lay within about 3.5 Å of the chosen O, and were followed wherever they relaxed to. The charge −1, which has one hole within 4.2 Å of the added O, was searched from their forms. A single hole counts as trapped if two atoms have at least 0.45 of its spin in r²SCAN, by Hirshfeld's moments. r²SCAN tends to spread a hole, and to distort the film too little about it. It may find none where a hybrid would, and the hybrids' single points may bind one too weakly. That, or a missed form, would make the correlation energy U too low. So a hole was also relaxed in HSE06 directly, with the metals pushed back from one O near the defect, and the spin set there. It began from r²SCAN's lowest minimum, or from the form with no hole, and r²SCAN's starts may include its result. In \"HSE06, relaxed\", levels and comparisons between sites take the lower of the two forms, unless that hole went over 4.2 Å away. Where it's over 0.1 eV the lower, those comparisons leave out the other methods' values that involve this charge, as a film's means always do. They leave out those values in every method where HSE06's hole didn't stay at the defect, and r²SCAN's lies over 0.2 eV above one that spread or went elsewhere. A formation energy has the Fermi level at the same method's conduction edge, counts O from ½O₂ at rest, and has Kumagai and Oba's correction for a charge's images. A level (q/q′) is the Fermi level at which those charges' lowest forms tie. Unless they say otherwise, levels are counted from the same method's conduction edge in the perfect cell, with its atoms at rest, so a positive one is in the band. The valence edge is that cell's highest filled level, and a level under it means that the holes would rather be in the band. Two charges' forms may lie at different places, and what is calculated from both then includes the energy of that move. A site that has no such form, as one that traps nothing, has no value. At 30 sites of ten such defects in three compositions, r²SCAN's search was repeated with up to twice the starts and other random shakes. Of their 55 forms, 51 kept their energy within 0.05 eV. The other four differed by 0.3 to 0.5 eV (20 to 35% of r²SCAN's mean gap), two each way, so a search can miss a lower form. In cells four times as large, relaxed again in r²SCAN at the lower cutoff and with no new search, 55 formation energies moved by 0.13 eV, and 39 levels by 0.12 (root mean squares; both about 9% of that gap). Those of charged added O, of two holes and of two trapped electrons moved by up to 0.5. At the same structures, 16 r²SCAN levels differed in VASP by 0.04 eV, and 47 formation energies by 0.08 (root mean squares; 3 and 6% of that gap). From each method's conduction edge, 27 two-electron levels of added O, and of N, F or Cl in an O's place, lay on average 0.60 eV higher in r²SCAN than in the RPA with G₀W₀'s edge, and 0.42 higher in HSE06 (20 and 14% of G₀W₀'s gap). DD-PBE0's and HISS's differed from the RPA's by 2 and 4% of it (root mean squares). No energy or level of this defect in an amorphous film was compared with a measurement, so those and their trends with composition are unchecked. We found no sound measured energy of a peroxide of In, Ga or Zn. In crystals, the enthalpies of making Li₂O₂, SrO₂ and BaO₂ from their metals' oxides and O₂ were compared with measured ones, at 298 K and with r²SCAN's harmonic modes. HSE06's were too high by 0.29 eV for each added O (a root mean square; 49% of their size), which misses our bar of 0.2 eV, DD-PBE0's by 49%, HISS's by 41% and r²SCAN's by 27%. HSE06's changes between metals were off by 17% of the measured changes, within our bar of 50%. HSE06's gap of amorphous InGaZnO₄ is 21% under measured ones, and DD-PBE0's and HISS's are 8 to 9% over."], "members": [{"member": "cell 1, site 136", "note": "Its charges' forms lie 4.5 Å apart."}, {"member": "cell 1, site 151", "note": "Its charges' forms lie 2.7 Å apart.", "r²SCAN": 0.93}, {"member": "cell 2, site 108", "note": "Its charges' forms lie 5.2 Å apart.", "r²SCAN": 0.7}, {"member": "cell 2, site 161", "note": "Its charges' forms lie 5.3 Å apart.", "r²SCAN": 0.77}, {"member": "cell 3, site 145", "note": "Its charges' forms lie 4.5 Å apart.", "r²SCAN": 0.79}, {"member": "cell 3, site 162", "r²SCAN": 1.07}, {"member": "cell 4, site 130", "note": "Its charges' forms lie 4.3 Å apart.", "r²SCAN": 1.07}, {"member": "cell 4, site 169", "note": "Its charges' forms lie 3.9 Å apart.", "r²SCAN": 0.85}, {"member": "cell 5, site 133", "note": "Its charges' forms lie 5.0 Å apart.", "r²SCAN": 1.08}, {"member": "cell 5, site 72", "note": "Its charges' forms lie 7.3 Å apart.", "r²SCAN": 0.55}, {"member": "cell 6, site 113", "note": "Its defect led to a lower form of the cell. Its charges' forms lie 4.8 Å apart.", "r²SCAN": 0.39}, {"member": "cell 6, site 141", "note": "Its charges' forms lie 3.5 Å apart.", "r²SCAN": 1.44}, {"member": "cell 7, site 167", "note": "Its charges' forms lie 7.0 Å apart.", "r²SCAN": 0.61}, {"member": "cell 7, site 93", "note": "Its charges' forms lie 5.3 Å apart.", "r²SCAN": 0.92}, {"member": "cell 8, site 132", "note": "Its charges' forms lie 4.9 Å apart.", "r²SCAN": 0.94}, {"member": "cell 8, site 161", "note": "Its charges' forms lie 5.0 Å apart.", "r²SCAN": 0.78}], "agreement": {"margin": 0.05, "all methods": {"on_each_member's_sign": {"agree": 15, "disagree": 0}, "on_each_pair's_order": {"agree": 71, "disagree": 17, "too_close_to_tell": 17}}}}, {"quantity": "the level (−1/−2) over the valence edge, in eV", "methods_and_checks": ["Plane-wave PAW DFT in our DFT code, in periodic amorphous cells of about 72 metal atoms that a learned potential quenched and r²SCAN relaxed. r²SCAN found the structures, and the hybrids are single points there. DD-PBE0 has 1/ε∞ of exact exchange, and HISS is a double range-separated hybrid. Each site is an O that was chosen at random, apart from its cell's others. \"HSE06, relaxed\" is no single point, but has each structure converged again in HSE06. At each charge DFT relaxed starting structures about the site. Where a first round of those gave a form of the wanted sort, with an even number of electrons, a learned potential proposed more. The lowest form of that sort was taken, which needn't be the lowest in the cell. Where hops were searched, it then settled, step by step, into any lower minimum that it reaches with its charge kept, either over less than 0.2 eV or, if that minimum is no hop away, by a way no higher than its lowest hop. The film wasn't annealed about it. At −2 the added O is an oxide ion like the rest, and is taken to be the one that is left over when all O are matched to the perfect film's sites by the least movement. At 0 two O are bonded, as a peroxide. The first starts lay within about 3.5 Å of the chosen O, and were followed wherever they relaxed to. The charge −1, which has one hole within 4.2 Å of the added O, was searched from their forms. A single hole counts as trapped if two atoms have at least 0.45 of its spin in r²SCAN, by Hirshfeld's moments. r²SCAN tends to spread a hole, and to distort the film too little about it. It may find none where a hybrid would, and the hybrids' single points may bind one too weakly. That, or a missed form, would make the correlation energy U too low. So a hole was also relaxed in HSE06 directly, with the metals pushed back from one O near the defect, and the spin set there. It began from r²SCAN's lowest minimum, or from the form with no hole, and r²SCAN's starts may include its result. In \"HSE06, relaxed\", levels and comparisons between sites take the lower of the two forms, unless that hole went over 4.2 Å away. Where it's over 0.1 eV the lower, those comparisons leave out the other methods' values that involve this charge, as a film's means always do. They leave out those values in every method where HSE06's hole didn't stay at the defect, and r²SCAN's lies over 0.2 eV above one that spread or went elsewhere. A formation energy has the Fermi level at the same method's conduction edge, counts O from ½O₂ at rest, and has Kumagai and Oba's correction for a charge's images. A level (q/q′) is the Fermi level at which those charges' lowest forms tie. Unless they say otherwise, levels are counted from the same method's conduction edge in the perfect cell, with its atoms at rest, so a positive one is in the band. The valence edge is that cell's highest filled level, and a level under it means that the holes would rather be in the band. Two charges' forms may lie at different places, and what is calculated from both then includes the energy of that move. A site that has no such form, as one that traps nothing, has no value. At 30 sites of ten such defects in three compositions, r²SCAN's search was repeated with up to twice the starts and other random shakes. Of their 55 forms, 51 kept their energy within 0.05 eV. The other four differed by 0.3 to 0.5 eV (20 to 35% of r²SCAN's mean gap), two each way, so a search can miss a lower form. In cells four times as large, relaxed again in r²SCAN at the lower cutoff and with no new search, 55 formation energies moved by 0.13 eV, and 39 levels by 0.12 (root mean squares; both about 9% of that gap). Those of charged added O, of two holes and of two trapped electrons moved by up to 0.5. At the same structures, 16 r²SCAN levels differed in VASP by 0.04 eV, and 47 formation energies by 0.08 (root mean squares; 3 and 6% of that gap). From each method's conduction edge, 27 two-electron levels of added O, and of N, F or Cl in an O's place, lay on average 0.60 eV higher in r²SCAN than in the RPA with G₀W₀'s edge, and 0.42 higher in HSE06 (20 and 14% of G₀W₀'s gap). DD-PBE0's and HISS's differed from the RPA's by 2 and 4% of it (root mean squares). No energy or level of this defect in an amorphous film was compared with a measurement, so those and their trends with composition are unchecked. We found no sound measured energy of a peroxide of In, Ga or Zn. In crystals, the enthalpies of making Li₂O₂, SrO₂ and BaO₂ from their metals' oxides and O₂ were compared with measured ones, at 298 K and with r²SCAN's harmonic modes. HSE06's were too high by 0.29 eV for each added O (a root mean square; 49% of their size), which misses our bar of 0.2 eV, DD-PBE0's by 49%, HISS's by 41% and r²SCAN's by 27%. HSE06's changes between metals were off by 17% of the measured changes, within our bar of 50%. HSE06's gap of amorphous InGaZnO₄ is 21% under measured ones, and DD-PBE0's and HISS's are 8 to 9% over."], "members": [{"member": "cell 1, site 136"}, {"member": "cell 1, site 151", "r²SCAN": 0.55}, {"member": "cell 2, site 108", "note": "A form of it settled lower while its hops were searched.", "r²SCAN": 0.47}, {"member": "cell 2, site 161", "r²SCAN": 0.52}, {"member": "cell 3, site 145", "r²SCAN": 0.6}, {"member": "cell 3, site 162", "r²SCAN": 0.36}, {"member": "cell 4, site 130", "note": "A form of it settled lower while its hops were searched.", "r²SCAN": 0.38}, {"member": "cell 4, site 169", "note": "Its charges' forms lie 6.0 Å apart. A form of it settled lower while its hops were searched.", "r²SCAN": 0.2}, {"member": "cell 5, site 133", "note": "Its charges' forms lie 2.8 Å apart.", "r²SCAN": 0.64}, {"member": "cell 5, site 72", "note": "Its charges' forms lie 2.8 Å apart. A form of it settled lower while its hops were searched.", "r²SCAN": 0.64}, {"member": "cell 6, site 113", "note": "Its defect led to a lower form of the cell.", "r²SCAN": 0.21}, {"member": "cell 6, site 141", "r²SCAN": 0.75}, {"member": "cell 7, site 167", "r²SCAN": 0.81}, {"member": "cell 7, site 93", "r²SCAN": 0.81}, {"member": "cell 8, site 132", "note": "A form of it settled lower while its hops were searched.", "r²SCAN": 0.52}, {"member": "cell 8, site 161", "r²SCAN": 0.52}]}, {"quantity": "the correlation energy U, which is the second electron's level less the first's, in eV", "methods_and_checks": ["Plane-wave PAW DFT in our DFT code, in periodic amorphous cells of about 72 metal atoms that a learned potential quenched and r²SCAN relaxed. r²SCAN found the structures, and the hybrids are single points there. DD-PBE0 has 1/ε∞ of exact exchange, and HISS is a double range-separated hybrid. Each site is an O that was chosen at random, apart from its cell's others. \"HSE06, relaxed\" is no single point, but has each structure converged again in HSE06. At each charge DFT relaxed starting structures about the site. Where a first round of those gave a form of the wanted sort, with an even number of electrons, a learned potential proposed more. The lowest form of that sort was taken, which needn't be the lowest in the cell. Where hops were searched, it then settled, step by step, into any lower minimum that it reaches with its charge kept, either over less than 0.2 eV or, if that minimum is no hop away, by a way no higher than its lowest hop. The film wasn't annealed about it. At −2 the added O is an oxide ion like the rest, and is taken to be the one that is left over when all O are matched to the perfect film's sites by the least movement. At 0 two O are bonded, as a peroxide. The first starts lay within about 3.5 Å of the chosen O, and were followed wherever they relaxed to. The charge −1, which has one hole within 4.2 Å of the added O, was searched from their forms. A single hole counts as trapped if two atoms have at least 0.45 of its spin in r²SCAN, by Hirshfeld's moments. r²SCAN tends to spread a hole, and to distort the film too little about it. It may find none where a hybrid would, and the hybrids' single points may bind one too weakly. That, or a missed form, would make the correlation energy U too low. So a hole was also relaxed in HSE06 directly, with the metals pushed back from one O near the defect, and the spin set there. It began from r²SCAN's lowest minimum, or from the form with no hole, and r²SCAN's starts may include its result. In \"HSE06, relaxed\", levels and comparisons between sites take the lower of the two forms, unless that hole went over 4.2 Å away. Where it's over 0.1 eV the lower, those comparisons leave out the other methods' values that involve this charge, as a film's means always do. They leave out those values in every method where HSE06's hole didn't stay at the defect, and r²SCAN's lies over 0.2 eV above one that spread or went elsewhere. A formation energy has the Fermi level at the same method's conduction edge, counts O from ½O₂ at rest, and has Kumagai and Oba's correction for a charge's images. A level (q/q′) is the Fermi level at which those charges' lowest forms tie. Unless they say otherwise, levels are counted from the same method's conduction edge in the perfect cell, with its atoms at rest, so a positive one is in the band. The valence edge is that cell's highest filled level, and a level under it means that the holes would rather be in the band. Two charges' forms may lie at different places, and what is calculated from both then includes the energy of that move. A site that has no such form, as one that traps nothing, has no value. At 30 sites of ten such defects in three compositions, r²SCAN's search was repeated with up to twice the starts and other random shakes. Of their 55 forms, 51 kept their energy within 0.05 eV. The other four differed by 0.3 to 0.5 eV (20 to 35% of r²SCAN's mean gap), two each way, so a search can miss a lower form. In cells four times as large, relaxed again in r²SCAN at the lower cutoff and with no new search, 55 formation energies moved by 0.13 eV, and 39 levels by 0.12 (root mean squares; both about 9% of that gap). Those of charged added O, of two holes and of two trapped electrons moved by up to 0.5. At the same structures, 16 r²SCAN levels differed in VASP by 0.04 eV, and 47 formation energies by 0.08 (root mean squares; 3 and 6% of that gap). From each method's conduction edge, 27 two-electron levels of added O, and of N, F or Cl in an O's place, lay on average 0.60 eV higher in r²SCAN than in the RPA with G₀W₀'s edge, and 0.42 higher in HSE06 (20 and 14% of G₀W₀'s gap). DD-PBE0's and HISS's differed from the RPA's by 2 and 4% of it (root mean squares). No energy or level of this defect in an amorphous film was compared with a measurement, so those and their trends with composition are unchecked. We found no sound measured energy of a peroxide of In, Ga or Zn. In crystals, the enthalpies of making Li₂O₂, SrO₂ and BaO₂ from their metals' oxides and O₂ were compared with measured ones, at 298 K and with r²SCAN's harmonic modes. HSE06's were too high by 0.29 eV for each added O (a root mean square; 49% of their size), which misses our bar of 0.2 eV, DD-PBE0's by 49%, HISS's by 41% and r²SCAN's by 27%. HSE06's changes between metals were off by 17% of the measured changes, within our bar of 50%. HSE06's gap of amorphous InGaZnO₄ is 21% under measured ones, and DD-PBE0's and HISS's are 8 to 9% over."], "members": [{"member": "cell 1, site 136", "note": "Its charges' forms lie up to 4.6 Å apart."}, {"member": "cell 1, site 151", "note": "Its charges' forms lie up to 2.7 Å apart.", "r²SCAN": -0.39}, {"member": "cell 2, site 108", "note": "Its charges' forms lie up to 5.2 Å apart. A form of it settled lower while its hops were searched.", "r²SCAN": -0.23}, {"member": "cell 2, site 161", "note": "Its charges' forms lie up to 5.4 Å apart.", "r²SCAN": -0.25}, {"member": "cell 3, site 145", "note": "Its charges' forms lie up to 4.5 Å apart.", "r²SCAN": -0.19}, {"member": "cell 3, site 162", "r²SCAN": -0.71}, {"member": "cell 4, site 130", "note": "Its charges' forms lie up to 4.3 Å apart. A form of it settled lower while its hops were searched.", "r²SCAN": -0.69}, {"member": "cell 4, site 169", "note": "Its charges' forms lie up to 6.3 Å apart. A form of it settled lower while its hops were searched.", "r²SCAN": -0.66}, {"member": "cell 5, site 133", "note": "Its charges' forms lie up to 6.2 Å apart.", "r²SCAN": -0.44}, {"member": "cell 5, site 72", "note": "Its charges' forms lie up to 7.3 Å apart. A form of it settled lower while its hops were searched.", "r²SCAN": 0.09}, {"member": "cell 6, site 113", "note": "Its defect led to a lower form of the cell. Its charges' forms lie up to 4.8 Å apart.", "r²SCAN": -0.17}, {"member": "cell 6, site 141", "note": "Its charges' forms lie up to 3.5 Å apart.", "r²SCAN": -0.69}, {"member": "cell 7, site 167", "note": "Its charges' forms lie up to 7.0 Å apart.", "r²SCAN": 0.2}, {"member": "cell 7, site 93", "note": "Its charges' forms lie up to 5.3 Å apart.", "r²SCAN": -0.11}, {"member": "cell 8, site 132", "note": "Its charges' forms lie up to 4.9 Å apart. A form of it settled lower while its hops were searched.", "r²SCAN": -0.42}, {"member": "cell 8, site 161", "note": "Its charges' forms lie up to 5.0 Å apart.", "r²SCAN": -0.26}]}, {"quantity": "the formation energy at charge 0, in eV", "methods_and_checks": ["Plane-wave PAW DFT in our DFT code, in periodic amorphous cells of about 72 metal atoms that a learned potential quenched and r²SCAN relaxed. r²SCAN found the structures, and the hybrids are single points there. DD-PBE0 has 1/ε∞ of exact exchange, and HISS is a double range-separated hybrid. Each site is an O that was chosen at random, apart from its cell's others. \"HSE06, relaxed\" is no single point, but has each structure converged again in HSE06. At each charge DFT relaxed starting structures about the site. Where a first round of those gave a form of the wanted sort, with an even number of electrons, a learned potential proposed more. The lowest form of that sort was taken, which needn't be the lowest in the cell. Where hops were searched, it then settled, step by step, into any lower minimum that it reaches with its charge kept, either over less than 0.2 eV or, if that minimum is no hop away, by a way no higher than its lowest hop. The film wasn't annealed about it. At −2 the added O is an oxide ion like the rest, and is taken to be the one that is left over when all O are matched to the perfect film's sites by the least movement. At 0 two O are bonded, as a peroxide. The first starts lay within about 3.5 Å of the chosen O, and were followed wherever they relaxed to. The charge −1, which has one hole within 4.2 Å of the added O, was searched from their forms. A single hole counts as trapped if two atoms have at least 0.45 of its spin in r²SCAN, by Hirshfeld's moments. r²SCAN tends to spread a hole, and to distort the film too little about it. It may find none where a hybrid would, and the hybrids' single points may bind one too weakly. That, or a missed form, would make the correlation energy U too low. So a hole was also relaxed in HSE06 directly, with the metals pushed back from one O near the defect, and the spin set there. It began from r²SCAN's lowest minimum, or from the form with no hole, and r²SCAN's starts may include its result. In \"HSE06, relaxed\", levels and comparisons between sites take the lower of the two forms, unless that hole went over 4.2 Å away. Where it's over 0.1 eV the lower, those comparisons leave out the other methods' values that involve this charge, as a film's means always do. They leave out those values in every method where HSE06's hole didn't stay at the defect, and r²SCAN's lies over 0.2 eV above one that spread or went elsewhere. A formation energy has the Fermi level at the same method's conduction edge, counts O from ½O₂ at rest, and has Kumagai and Oba's correction for a charge's images. A level (q/q′) is the Fermi level at which those charges' lowest forms tie. Unless they say otherwise, levels are counted from the same method's conduction edge in the perfect cell, with its atoms at rest, so a positive one is in the band. The valence edge is that cell's highest filled level, and a level under it means that the holes would rather be in the band. Two charges' forms may lie at different places, and what is calculated from both then includes the energy of that move. A site that has no such form, as one that traps nothing, has no value. At 30 sites of ten such defects in three compositions, r²SCAN's search was repeated with up to twice the starts and other random shakes. Of their 55 forms, 51 kept their energy within 0.05 eV. The other four differed by 0.3 to 0.5 eV (20 to 35% of r²SCAN's mean gap), two each way, so a search can miss a lower form. In cells four times as large, relaxed again in r²SCAN at the lower cutoff and with no new search, 55 formation energies moved by 0.13 eV, and 39 levels by 0.12 (root mean squares; both about 9% of that gap). Those of charged added O, of two holes and of two trapped electrons moved by up to 0.5. At the same structures, 16 r²SCAN levels differed in VASP by 0.04 eV, and 47 formation energies by 0.08 (root mean squares; 3 and 6% of that gap). From each method's conduction edge, 27 two-electron levels of added O, and of N, F or Cl in an O's place, lay on average 0.60 eV higher in r²SCAN than in the RPA with G₀W₀'s edge, and 0.42 higher in HSE06 (20 and 14% of G₀W₀'s gap). DD-PBE0's and HISS's differed from the RPA's by 2 and 4% of it (root mean squares). No energy or level of this defect in an amorphous film was compared with a measurement, so those and their trends with composition are unchecked. We found no sound measured energy of a peroxide of In, Ga or Zn. In crystals, the enthalpies of making Li₂O₂, SrO₂ and BaO₂ from their metals' oxides and O₂ were compared with measured ones, at 298 K and with r²SCAN's harmonic modes. HSE06's were too high by 0.29 eV for each added O (a root mean square; 49% of their size), which misses our bar of 0.2 eV, DD-PBE0's by 49%, HISS's by 41% and r²SCAN's by 27%. HSE06's changes between metals were off by 17% of the measured changes, within our bar of 50%. HSE06's gap of amorphous InGaZnO₄ is 21% under measured ones, and DD-PBE0's and HISS's are 8 to 9% over."], "members": [{"member": "cell 1, site 136", "r²SCAN": 0.85}, {"member": "cell 1, site 151", "r²SCAN": 1.2}, {"member": "cell 2, site 108", "r²SCAN": 0.87}, {"member": "cell 2, site 161", "r²SCAN": 0.74}, {"member": "cell 3, site 145", "r²SCAN": 1.08}, {"member": "cell 3, site 162", "r²SCAN": 0.54}, {"member": "cell 4, site 130", "r²SCAN": 0.75}, {"member": "cell 4, site 169", "r²SCAN": 1.04}, {"member": "cell 5, site 133", "r²SCAN": 0.8}, {"member": "cell 5, site 72", "r²SCAN": 1.33}, {"member": "cell 6, site 113", "note": "Its defect led to a lower form of the cell.", "r²SCAN": 1.19}, {"member": "cell 6, site 141", "r²SCAN": 1.19}, {"member": "cell 7, site 167"}, {"member": "cell 7, site 93", "r²SCAN": 0.94}, {"member": "cell 8, site 132", "r²SCAN": 1.08}, {"member": "cell 8, site 161", "r²SCAN": 1.24}]}, {"quantity": "the formation energy at charge −1, in eV", "methods_and_checks": ["Plane-wave PAW DFT in our DFT code, in periodic amorphous cells of about 72 metal atoms that a learned potential quenched and r²SCAN relaxed. r²SCAN found the structures, and the hybrids are single points there. DD-PBE0 has 1/ε∞ of exact exchange, and HISS is a double range-separated hybrid. Each site is an O that was chosen at random, apart from its cell's others. \"HSE06, relaxed\" is no single point, but has each structure converged again in HSE06. At each charge DFT relaxed starting structures about the site. Where a first round of those gave a form of the wanted sort, with an even number of electrons, a learned potential proposed more. The lowest form of that sort was taken, which needn't be the lowest in the cell. Where hops were searched, it then settled, step by step, into any lower minimum that it reaches with its charge kept, either over less than 0.2 eV or, if that minimum is no hop away, by a way no higher than its lowest hop. The film wasn't annealed about it. At −2 the added O is an oxide ion like the rest, and is taken to be the one that is left over when all O are matched to the perfect film's sites by the least movement. At 0 two O are bonded, as a peroxide. The first starts lay within about 3.5 Å of the chosen O, and were followed wherever they relaxed to. The charge −1, which has one hole within 4.2 Å of the added O, was searched from their forms. A single hole counts as trapped if two atoms have at least 0.45 of its spin in r²SCAN, by Hirshfeld's moments. r²SCAN tends to spread a hole, and to distort the film too little about it. It may find none where a hybrid would, and the hybrids' single points may bind one too weakly. That, or a missed form, would make the correlation energy U too low. So a hole was also relaxed in HSE06 directly, with the metals pushed back from one O near the defect, and the spin set there. It began from r²SCAN's lowest minimum, or from the form with no hole, and r²SCAN's starts may include its result. In \"HSE06, relaxed\", levels and comparisons between sites take the lower of the two forms, unless that hole went over 4.2 Å away. Where it's over 0.1 eV the lower, those comparisons leave out the other methods' values that involve this charge, as a film's means always do. They leave out those values in every method where HSE06's hole didn't stay at the defect, and r²SCAN's lies over 0.2 eV above one that spread or went elsewhere. A formation energy has the Fermi level at the same method's conduction edge, counts O from ½O₂ at rest, and has Kumagai and Oba's correction for a charge's images. A level (q/q′) is the Fermi level at which those charges' lowest forms tie. Unless they say otherwise, levels are counted from the same method's conduction edge in the perfect cell, with its atoms at rest, so a positive one is in the band. The valence edge is that cell's highest filled level, and a level under it means that the holes would rather be in the band. Two charges' forms may lie at different places, and what is calculated from both then includes the energy of that move. A site that has no such form, as one that traps nothing, has no value. At 30 sites of ten such defects in three compositions, r²SCAN's search was repeated with up to twice the starts and other random shakes. Of their 55 forms, 51 kept their energy within 0.05 eV. The other four differed by 0.3 to 0.5 eV (20 to 35% of r²SCAN's mean gap), two each way, so a search can miss a lower form. In cells four times as large, relaxed again in r²SCAN at the lower cutoff and with no new search, 55 formation energies moved by 0.13 eV, and 39 levels by 0.12 (root mean squares; both about 9% of that gap). Those of charged added O, of two holes and of two trapped electrons moved by up to 0.5. At the same structures, 16 r²SCAN levels differed in VASP by 0.04 eV, and 47 formation energies by 0.08 (root mean squares; 3 and 6% of that gap). From each method's conduction edge, 27 two-electron levels of added O, and of N, F or Cl in an O's place, lay on average 0.60 eV higher in r²SCAN than in the RPA with G₀W₀'s edge, and 0.42 higher in HSE06 (20 and 14% of G₀W₀'s gap). DD-PBE0's and HISS's differed from the RPA's by 2 and 4% of it (root mean squares). No energy or level of this defect in an amorphous film was compared with a measurement, so those and their trends with composition are unchecked. We found no sound measured energy of a peroxide of In, Ga or Zn. In crystals, the enthalpies of making Li₂O₂, SrO₂ and BaO₂ from their metals' oxides and O₂ were compared with measured ones, at 298 K and with r²SCAN's harmonic modes. HSE06's were too high by 0.29 eV for each added O (a root mean square; 49% of their size), which misses our bar of 0.2 eV, DD-PBE0's by 49%, HISS's by 41% and r²SCAN's by 27%. HSE06's changes between metals were off by 17% of the measured changes, within our bar of 50%. HSE06's gap of amorphous InGaZnO₄ is 21% under measured ones, and DD-PBE0's and HISS's are 8 to 9% over."], "members": [{"member": "cell 1, site 136", "note": "Its own metals are Ga2Zn."}, {"member": "cell 1, site 151", "note": "Its own metals are Ga2.", "r²SCAN": -0.03}, {"member": "cell 2, site 108", "note": "Its own metals are Ga2Zn."}, {"member": "cell 2, site 161", "note": "Its own metals are GaZn2."}, {"member": "cell 3, site 145", "note": "Its own metals are GaZn2.", "r²SCAN": -0.24}, {"member": "cell 3, site 162", "note": "Its own metals are Ga2.", "r²SCAN": -0.51}, {"member": "cell 4, site 130", "note": "Its own metals are Ga3.", "r²SCAN": -0.35}, {"member": "cell 4, site 169", "note": "Its own metals are Ga3.", "r²SCAN": -0.27}, {"member": "cell 5, site 133", "note": "Its own metals are Ga2Zn.", "r²SCAN": -0.35}, {"member": "cell 5, site 72", "note": "Its own metals are Ga2Zn.", "r²SCAN": -0.35}, {"member": "cell 6, site 113", "note": "Its own metals are Ga3. Its defect led to a lower form of the cell.", "r²SCAN": -0.54}, {"member": "cell 6, site 141", "note": "Its own metals are Ga2Zn.", "r²SCAN": 0.47}, {"member": "cell 7, site 167", "note": "Its own metals are Ga3.", "r²SCAN": -0.4}, {"member": "cell 7, site 93", "note": "Its own metals are Ga3.", "r²SCAN": -0.4}, {"member": "cell 8, site 132", "note": "Its own metals are Ga2Zn.", "r²SCAN": -0.37}, {"member": "cell 8, site 161", "note": "Its own metals are Ga2Zn.", "r²SCAN": -0.37}]}, {"quantity": "the formation energy at charge −2, in eV", "methods_and_checks": ["Plane-wave PAW DFT in our DFT code, in periodic amorphous cells of about 72 metal atoms that a learned potential quenched and r²SCAN relaxed. r²SCAN found the structures, and the hybrids are single points there. DD-PBE0 has 1/ε∞ of exact exchange, and HISS is a double range-separated hybrid. Each site is an O that was chosen at random, apart from its cell's others. \"HSE06, relaxed\" is no single point, but has each structure converged again in HSE06. At each charge DFT relaxed starting structures about the site. Where a first round of those gave a form of the wanted sort, with an even number of electrons, a learned potential proposed more. The lowest form of that sort was taken, which needn't be the lowest in the cell. Where hops were searched, it then settled, step by step, into any lower minimum that it reaches with its charge kept, either over less than 0.2 eV or, if that minimum is no hop away, by a way no higher than its lowest hop. The film wasn't annealed about it. At −2 the added O is an oxide ion like the rest, and is taken to be the one that is left over when all O are matched to the perfect film's sites by the least movement. At 0 two O are bonded, as a peroxide. The first starts lay within about 3.5 Å of the chosen O, and were followed wherever they relaxed to. The charge −1, which has one hole within 4.2 Å of the added O, was searched from their forms. A single hole counts as trapped if two atoms have at least 0.45 of its spin in r²SCAN, by Hirshfeld's moments. r²SCAN tends to spread a hole, and to distort the film too little about it. It may find none where a hybrid would, and the hybrids' single points may bind one too weakly. That, or a missed form, would make the correlation energy U too low. So a hole was also relaxed in HSE06 directly, with the metals pushed back from one O near the defect, and the spin set there. It began from r²SCAN's lowest minimum, or from the form with no hole, and r²SCAN's starts may include its result. In \"HSE06, relaxed\", levels and comparisons between sites take the lower of the two forms, unless that hole went over 4.2 Å away. Where it's over 0.1 eV the lower, those comparisons leave out the other methods' values that involve this charge, as a film's means always do. They leave out those values in every method where HSE06's hole didn't stay at the defect, and r²SCAN's lies over 0.2 eV above one that spread or went elsewhere. A formation energy has the Fermi level at the same method's conduction edge, counts O from ½O₂ at rest, and has Kumagai and Oba's correction for a charge's images. A level (q/q′) is the Fermi level at which those charges' lowest forms tie. Unless they say otherwise, levels are counted from the same method's conduction edge in the perfect cell, with its atoms at rest, so a positive one is in the band. The valence edge is that cell's highest filled level, and a level under it means that the holes would rather be in the band. Two charges' forms may lie at different places, and what is calculated from both then includes the energy of that move. A site that has no such form, as one that traps nothing, has no value. At 30 sites of ten such defects in three compositions, r²SCAN's search was repeated with up to twice the starts and other random shakes. Of their 55 forms, 51 kept their energy within 0.05 eV. The other four differed by 0.3 to 0.5 eV (20 to 35% of r²SCAN's mean gap), two each way, so a search can miss a lower form. In cells four times as large, relaxed again in r²SCAN at the lower cutoff and with no new search, 55 formation energies moved by 0.13 eV, and 39 levels by 0.12 (root mean squares; both about 9% of that gap). Those of charged added O, of two holes and of two trapped electrons moved by up to 0.5. At the same structures, 16 r²SCAN levels differed in VASP by 0.04 eV, and 47 formation energies by 0.08 (root mean squares; 3 and 6% of that gap). From each method's conduction edge, 27 two-electron levels of added O, and of N, F or Cl in an O's place, lay on average 0.60 eV higher in r²SCAN than in the RPA with G₀W₀'s edge, and 0.42 higher in HSE06 (20 and 14% of G₀W₀'s gap). DD-PBE0's and HISS's differed from the RPA's by 2 and 4% of it (root mean squares). No energy or level of this defect in an amorphous film was compared with a measurement, so those and their trends with composition are unchecked. We found no sound measured energy of a peroxide of In, Ga or Zn. In crystals, the enthalpies of making Li₂O₂, SrO₂ and BaO₂ from their metals' oxides and O₂ were compared with measured ones, at 298 K and with r²SCAN's harmonic modes. HSE06's were too high by 0.29 eV for each added O (a root mean square; 49% of their size), which misses our bar of 0.2 eV, DD-PBE0's by 49%, HISS's by 41% and r²SCAN's by 27%. HSE06's changes between metals were off by 17% of the measured changes, within our bar of 50%. HSE06's gap of amorphous InGaZnO₄ is 21% under measured ones, and DD-PBE0's and HISS's are 8 to 9% over."], "members": [{"member": "cell 1, site 136", "note": "Its own metals are Ga2Zn.", "r²SCAN": -1.73}, {"member": "cell 1, site 151", "note": "Its own metals are Ga3.", "r²SCAN": -1.65}, {"member": "cell 2, site 108", "note": "Its own metals are Ga2Zn. A form of it settled lower while its hops were searched.", "r²SCAN": -2.22}, {"member": "cell 2, site 161", "note": "Its own metals are Ga2Zn2.", "r²SCAN": -2.24}, {"member": "cell 3, site 145", "note": "Its own metals are GaZn2.", "r²SCAN": -1.76}, {"member": "cell 3, site 162", "note": "Its own metals are Ga2Zn.", "r²SCAN": -2.27}, {"member": "cell 4, site 130", "note": "Its own metals are Ga3. A form of it settled lower while its hops were searched.", "r²SCAN": -2.13}, {"member": "cell 4, site 169", "note": "Its own metals are Ga3. A form of it settled lower while its hops were searched.", "r²SCAN": -2.24}, {"member": "cell 5, site 133", "note": "Its own metals are Ga2Zn.", "r²SCAN": -1.95}, {"member": "cell 5, site 72", "note": "Its own metals are Ga2Zn. A form of it settled lower while its hops were searched.", "r²SCAN": -1.95}, {"member": "cell 6, site 113", "note": "Its own metals are Ga3. Its defect led to a lower form of the cell.", "r²SCAN": -2.45}, {"member": "cell 6, site 141", "note": "Its own metals are Ga2Zn.", "r²SCAN": -0.93}, {"member": "cell 7, site 167", "note": "Its own metals are Ga3.", "r²SCAN": -1.85}, {"member": "cell 7, site 93", "note": "Its own metals are Ga3.", "r²SCAN": -1.85}, {"member": "cell 8, site 132", "note": "Its own metals are Ga2Zn. A form of it settled lower while its hops were searched.", "r²SCAN": -2.23}, {"member": "cell 8, site 161", "note": "Its own metals are Ga2Zn.", "r²SCAN": -2.23}], "agreement": {"margin": 0.05, "all methods": {"on_each_member's_sign": {"agree": 16, "disagree": 0}, "on_each_pair's_order": {"agree": 89, "disagree": 6, "too_close_to_tell": 25}}}}]}